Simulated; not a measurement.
{"formula": "LaZrS3", "space_group": "Cmcm", "property": "electric field gradients and quadrupole couplings", "method": {"name": "r²SCAN", "program": "dft", "known_error": "In our tests on 74 crystals, 83 quadrupole couplings of various elements lay typically 10% from the measured ones, and within 25% four times in five, though small ones can be far off."}, "notes": ["The gradients are for atoms at rest. Vzz is the tensor's principal value of largest size. A coupling is the size of eQVzz/h, for the isotope's tabulated quadrupole moment Q (Stone, IAEA, INDC(NDS)-0833, 2021). A site's number counts its element's sites in the structure's order."], "caution": "Some of these results are doubtful; see the notes after them.", "structure": {"cell": {"a": 3.822, "b": 12.279, "c": 9.485}, "sites": [["La", "4c", 0, 0.2483, 0.25], ["Zr", "4a", 0, 0, 0], ["S", "4c", 0, 0.9279, 0.25], ["S", "8f", 0, 0.3615, 0.5592]], "relaxed_in": "r²SCAN", "starting_structure": "a calculated one from the Open Quantum Materials Database"}, "values": {"sites": {"La": {"Vzz_1e21_V_per_m2": -4.95, "asymmetry": 0.43, "Vzz_axis": "along a", "isotope": "139La", "quadrupole_coupling_size_MHz": 24.7, "highest_NQR_line_MHz": 5.19}, "Zr": {"Vzz_1e21_V_per_m2": -2.73, "asymmetry": 0.38, "isotope": "91Zr", "quadrupole_coupling_size_MHz": 11.6, "highest_NQR_line_MHz": 3.4}, "S1": {"Vzz_1e21_V_per_m2": 1.54, "asymmetry": 0.83, "isotope": "33S", "quadrupole_coupling_size_MHz": 2.58, "highest_NQR_line_MHz": 1.43}, "S2": {"Vzz_1e21_V_per_m2": -1.52, "asymmetry": 0.4, "isotope": "33S", "quadrupole_coupling_size_MHz": 2.55, "highest_NQR_line_MHz": 1.31}}}, "ground_state": {"method": "r²SCAN", "program": "dft", "energy_above_hull_meV_per_atom": 28, "magnetic_order": "none"}, "notes_on_the_results": {"notes": ["At Zr, S1 and S2, a coarser mesh of k-points may change the gradient by up to a quarter, or by 0.04 × 10²¹ V/m² where it is small.", "Where the asymmetry is near 1, Vzz's sign and axis say little."]}, "run_times": {"this_property": ["r²SCAN single point with electric field gradients, 2 runs (10 atoms): 12 s (864 k-points) and 15 s (1,800 k-points) on 16 vCPUs (AMD EPYC)."]}}